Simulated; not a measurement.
{"formula": "Rb2CuNiO4", "space_group": "Fdd2", "property": "orbital make-up of the electronic states", "method": {"name": "r²SCAN+U (U = 3 eV on Cu and 2.4 eV on Ni), with Löwdin's projections of the states", "program": "our DFT code", "known_error": "In our tests on eleven compounds of Cr to Ni, VASP's U, which acts on other orbitals than our DFT code's, gave the d states 1 to 9 points more of the valence edge, in one made the lowest empty state another band's, and moved the d states' centre up by up to 0.4 eV and the anion's p down by up to 0.6 in the five where those were compared, while another choice of orbitals often changes a share by 10 to 60% of itself."}, "notes": ["Our DFT code projects the states on free atoms' orbitals, made orthogonal by Löwdin's method, and our own script averages over energy, so counts and shares are approximate.", "A shell's centre is the mean energy of the middle 80% of its filled states, over all its element's atoms, and its marks are the means around their 10% and 90% points. Its count includes its share of the bonds, so a formally empty shell has one too.", "What a shell has below the lowest energy that is counted, as in the 2s bands of N, O and F, is left out, so its count can be short.", "Energies are from the valence-band top, and states are counted down to −12 eV, or −17 for Rb 4p. A shell may have gaps between its marks, so its centre is a mean and needn't be a level. Weight in a distant band can pull a mark far out, and the centre too.", "The U lowers the filled states of the shell that it acts on and raises the empty ones, so these figures depend on its size.", "The shares of the highest filled and the lowest empty state are means over any states that are degenerate with them. Those within 0.3 eV can differ, since a flatter band nearby can outweigh that state.", "The rest of the states lies in shells that aren't named, such as most elements' outer s, or in no orbital, as between the atoms. Most metals' empty p shells aren't projected on, so their neighbours' counts and shares take in part of that weight.", "These states are calculated without spin–orbit coupling, which would split Rb 4p.", "The remaining notes are on the crystal's structure and ground state.", "In our tests on oxides, the gap in r²SCAN with a U missed measured ones by 0.5 eV on average, and was about as often too wide as too narrow.", "r²SCAN+U can choose the wrong magnetic order, or give one to a crystal that really has none.", "With a U, an order of the d orbitals can distort a crystal far more than it really does."], "caution": "The crystal's structure or ground state is in some doubt; see the notes after the results.", "values": {"filled_shells": {"Rb 4p": {"electrons_per_atom": 6.0, "centre_eV": -10.43, "lower_mark_eV": -10.6, "upper_mark_eV": -10.2}, "Cu 3d": {"electrons_per_atom": 9.0, "centre_eV": -4.47, "lower_mark_eV": -6.0, "upper_mark_eV": -2.1}, "Ni 3d": {"electrons_per_atom": 8.0, "centre_eV": -3.42, "lower_mark_eV": -5.6, "upper_mark_eV": -1.1}, "O 2p": {"electrons_per_atom": 5.1, "centre_eV": -2.46, "lower_mark_eV": -5.4, "upper_mark_eV": -0.7}}, "shares_within_0.3_eV_of_the_valence_band_top_percent": {"O 2p": 69, "Ni 3d": 21, "Cu 3d": 7, "the rest": 3}, "shares_within_0.3_eV_of_the_conduction_band_bottom_percent": {"O 2p": 56, "Cu 3d": 37, "Ni 3d": 1, "the rest": 7}, "shares_of_the_highest_filled_state_percent": {"O 2p": 71, "Ni 3d": 19, "Cu 3d": 7, "the rest": 2}, "shares_of_the_lowest_empty_state_percent": {"O 2p": 54, "Cu 3d": 38, "the rest": 8}}, "structure": {"cell": {"a": 5.368, "b": 13.42, "c": 18.744}, "sites": [["Rb", "8a", 0, 0, 0], ["Rb", "8a", 0, 0, 0.3354], ["Cu", "8a", 0, 0, 0.1672], ["Ni", "8a", 0, 0, 0.6658], ["O", "16b", 0.0048, 0.3394, 0.9209], ["O", "16b", 0.0045, 0.3425, 0.413]], "relaxed_in": "r²SCAN+U (U = 3 eV on Cu and 2.4 eV on Ni)", "starting_structure": "a calculated one from the Alexandria database"}, "ground_state": {"method": "r²SCAN+U", "program": "our DFT code", "energy_above_hull_meV_per_atom": 105, "magnetic_order": "antiferromagnetic"}, "notes_on_the_results": {"notes": ["The highest energy at which Rb 4p holds most of the states is −10.13 eV, and the next band begins 3.70 eV above that.", "The remaining notes are on the crystal's structure and ground state.", "The crystal's structure is within 0.1 Å of space group Fddd.", "The crystal's relaxation began in space group Fddd with 16 atoms in the primitive cell, and didn't keep that symmetry.", "The electrons with a U may settle in several states, and this is the lowest that a search found in this cell."]}, "run_times": {"this_property": ["Our DFT code, r²SCAN+U single point with density of states (32 atoms, 36 k-points, 288-point k-mesh for the density of states, spin-polarised): 18 min on 16 vCPUs (Intel Xeon)."]}}